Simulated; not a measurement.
{"formula": "Ga2SiTe", "space_group": "I-42d", "property": "dielectric response", "method": {"name": "r²SCAN perturbation theory for the field, and r²SCAN+rVV10 finite displacements for the vibrations, at 0 K", "program": "dft", "known_error": "In our tests against measurements, in r²SCAN, electronic permittivities of main-group and closed-shell compounds were typically 4% too high (65 crystals), and static ones under 20 were 4% off (85, mostly measured at room temperature)."}, "notes": ["In our tests on crystals that have gaps under 1.5 eV and no Pb or Bi, the electronic permittivity was up to 40% off.", "The indices and the reflectance, at normal incidence, hold well below the gap and above the vibrations, and the polarisability is by Clausius and Mossotti's relation. A single permittivity is a mean over directions, and the single index and the reflectance follow from the mean electronic permittivity. The principal indices are listed lowest first, and the birefringence is their spread.", "Tensors have x along a and y in the plane of a and b, and a Born tensor is that of the atom at its site's listed position, with a row for each direction of the field.", "The listed frequencies are harmonic, at Γ and transverse, with each degenerate set given once. Stability away from Γ wasn't calculated.", "The static permittivity is for a cell that keeps its shape, so it leaves out any part from a piezoelectric strain.", "The values leave out spin–orbit coupling.", "The remaining notes are on the crystal's structure and ground state.", "Without spin–orbit coupling, a narrow gap in r²SCAN+rVV10 of a compound of Sb, Te, Hg or Tl can be too wide as well as too narrow.", "With spin–orbit coupling a gap in r²SCAN+rVV10 is usually too narrow, so it needn't be nearer the real one than the gap without."], "caution": "Some of these results are doubtful; see the notes after them.", "structure": {"cell": {"a": 5.882, "c": 11.786}, "sites": [["Ga", "8d", 0.2003, 0.25, 0.125], ["Si", "4a", 0, 0, 0], ["Te", "4b", 0, 0, 0.5]], "relaxed_in": "r²SCAN+rVV10", "starting_structure": "a calculated one from the Alexandria database"}, "values": {"static_permittivity": 14.5, "electronic_permittivity": 12.2, "ionic_permittivity": 2.27, "refractive_index": 3.49, "principal_refractive_indices": [3.472, 3.505, 3.505], "birefringence": 0.032, "reflectance_below_the_gap": 0.308, "electronic_polarisability_Å3_per_formula_unit": 19.2, "static_permittivity_tensor": [[14.7, 0, 0], [0, 14.7, 0], [0, 0, 14.0]], "electronic_permittivity_tensor": [[12.3, 0, 0], [0, 12.3, 0], [0, 0, 12.1]], "born_charges_e": [{"site": "Ga", "mean": 1.84, "tensor": [[2.01, 0, 0], [0, 1.8, -0.34], [0, -0.25, 1.7]]}, {"site": "Si", "mean": -1.23, "tensor": [[-1.26, 0, 0], [0, -1.26, 0], [0, 0, -1.18]]}, {"site": "Te", "mean": -2.44, "tensor": [[-2.55, 0.08, 0], [-0.08, -2.55, 0], [0, 0, -2.22]]}], "infrared_active_frequencies_cm-1": [63, 106, 109, 152, 160, 166, 337, 390, 412], "permittivity_that_each_adds": [0.0, 0.05, 0.02, 0.36, 0.55, 0.94, 0.13, 0.13, 0.08], "other_optical_frequencies_cm-1": [95, 156, 170, 178, 236, 376], "highest_polar_longitudinal_frequency_cm-1": 416}, "ground_state": {"method": "r²SCAN+rVV10", "program": "dft", "energy_above_hull_meV_per_atom": 28, "magnetic_order": "none"}, "notes_on_the_results": {"notes": ["The least direct gap is only 1.18 eV in r²SCAN, whose gaps are usually too narrow, so the electronic permittivity and the figures that follow from it may be too large. In our tests r²SCAN's ε∞ was 7% above measurement in GaAs, but 29% in Cu₂O, whose band edge has d states.", "Of the 2.27 that the ions add to the mean permittivity, 0.94 comes from the vibration at 166 cm⁻¹ (kinetic energy 54% Te and 45% Ga), 0.55 from that at 160 cm⁻¹ (63% Ga and 37% Te) and 0.36 from that at 152 cm⁻¹ (57% Te and 37% Ga). The polar vibrations' mean frequency, weighted by what each adds and taken over inverse squares, is 172 cm⁻¹. That leaves out those under 152 cm⁻¹, which together add only 0.08.", "The lowest optical vibration's kinetic energy is 56% Ga and 42% Te, and the highest one's 74% Si and 26% Ga."]}, "run_times": {"this_property": ["r²SCAN+rVV10 finite-difference Γ-point phonons with their ground state (8 atoms, 147 k-points): 37 s on 16 vCPUs (AMD EPYC).", "r²SCAN DFPT permittivity and Born charges with their ground state (8 atoms, 147 k-points, 8×8×8 k-mesh for the density and further k-points of its own for the field's response): 2.3 min on 4 vCPUs (AMD EPYC 9R45).", "Together these used 19 vCPU-minutes."]}}